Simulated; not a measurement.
{"formula": "Ca2MgIr4Ge3", "space_group": "P-4m2", "property": "surface energy and work function", "of": {"face": "(1 0 1)", "terminations": ["half a plane of Ca, with IrGe at 0.94 Å beneath it as cut", "half a plane of Ca, with MgIr at 0.94 Å beneath it as cut"]}, "method": {"name": "r²SCAN on a slab", "program": "dft", "known_error": "In our r²SCAN tests, work functions were 0.2 eV too low on average and up to 0.7 (37 faces of 16 crystals), and five elements' mean surface energies within 21% of measurement; compounds' are untested."}, "notes": ["The surface stress is rough: in our test on one face of a metal, it went from 0.8 to 1.9 N/m with the mesh and the thickness.", "The cut leaves half of one plane on each side, and a face that ends in a whole plane can have very different values.", "The slab's two sides differ, so its energy and stress are their means, and any pair of numbers is in the order of the terminations.", "The slab is bare and stoichiometric. A learned potential (PET-OMat) chose its cut and starting positions, from which r²SCAN relaxed it, with its middle held. A reconstruction may have been missed, and no other thickness was tried.", "The values leave out spin–orbit coupling."], "values": {"mean_surface_energy_J_per_m2": 1.39, "work_function_eV": [3.49, 3.17], "mean_tensile_surface_stress_averaged_over_directions_N_per_m": 1.5, "outer_atoms_move_out_from_slab_middle_A": [{"Ca": -0.21}, {"Ca": -0.3}]}, "structure": {"cell": {"a": 4.146, "c": 10.544}, "sites": [["Ca", "2g", 0, 0.5, 0.2555], ["Mg", "1a", 0, 0, 0], ["Ir", "1c", 0.5, 0.5, 0.5], ["Ir", "1d", 0, 0, 0.5], ["Ir", "2g", 0, 0.5, 0.8576], ["Ge", "1b", 0.5, 0.5, 0], ["Ge", "2g", 0, 0.5, 0.6261]], "relaxed_in": "r²SCAN", "starting_structure": "a calculated one from the Alexandria database", "slab": {"atoms": 30, "thickness_A": 11.6, "surface_cell": {"a": 4.15, "b": 11.33, "gamma": 90.0}}}, "ground_state": {"method": "r²SCAN", "program": "dft", "energy_above_hull_meV_per_atom": 0, "magnetic_order": "none"}, "notes_on_the_results": {"notes": ["The cut breaks 14.9 Ca–Ge (3.19 to 3.40 Å), 12.8 Ca–Ir (3.17 to 3.31 Å), 6.4 Ca–Mg (3.40 Å), 6.4 Ir–Ge (2.46 to 2.56 Å), 4.3 Ir–Ir (2.93 Å), 4.3 Mg–Ge (2.93 Å) and 2.1 Mg–Ir (2.56 Å) bonds per nm², for the two new faces together.", "Another cut of this face gives 1.4 J/m², as the mean of its two sides."]}, "run_times": {"this_property": ["The learned potential PET-OMat, first guess at the structure, which DFT may not use (10 atoms): 9 s on 4 vCPUs (AMD EPYC).", "The learned potential PET-OMat, screening and relaxations of candidate slabs, 4 runs (at most 112 atoms): from 31 s (1 face) to 4.1 min (13 faces) on 16 vCPUs (AMD EPYC), summing to 7.1 min.", "r²SCAN relaxation in a fixed cell, 4 runs (cell with vacuum): from 18 s (10 atoms, 81 k-points, 4 steps) to 3.1 min (30 atoms, 36 k-points, 5 steps) on 16 vCPUs (Intel Xeon), summing to 7.9 min.", "r²SCAN single point (10 atoms, 196 k-points, cell with vacuum): 90 s on 4 vCPUs (Intel Xeon).", "r²SCAN single point, 6 runs: from 21 s (10 atoms, 1,372 k-points) to 2.7 min (30 atoms, 84 k-points, cell with vacuum) on 16 vCPUs (Intel Xeon), summing to 8.6 min.", "Together these used 6.4 vCPU-hours.", "These runs were for 4 cuts of its faces together."]}}